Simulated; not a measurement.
{"formula": "Tl3Zn2Cl2F5", "space_group": "I4/mmm", "property": "band gap", "method": {"name": "HSE06, without phonons or spin–orbit coupling, but for the values that name the coupling", "program": "dft", "known_error": "In our tests on 150 semiconductors to which it gave 1 to 4 eV, HSE06 missed the measured gap by 0.3 eV on average, and was up to about 1 eV too narrow in ionic ones."}, "notes": ["The change that spin–orbit coupling makes to the gap is from HSE06 made self-consistent with it.", "In our tests on five halides of Tl or Pb, HSE06's gap with the coupling was 0.4 to 1.0 eV narrower than the measured one.", "Coordinates of k are in the reciprocal axes of the conventional cell."], "caution": "The crystal's structure or ground state is in some doubt; see the notes after the results.", "values": {"band_gap_eV": 3.68, "gap_type": "indirect", "valence_top_at": "zone-boundary point k = (0.5, 0, 0.5)", "conduction_bottom_at": "Γ", "least_direct_gap_eV": 4.03, "least_direct_gap_at": "zone-boundary point k = (0.5, 0, 0.5)", "band_gap_with_spin_orbit_eV": 3.54, "least_direct_gap_with_spin_orbit_eV": 3.83}, "structure": {"cell": {"a": 4.273, "c": 23.179}, "sites": [["Tl", "2a", 0, 0, 0], ["Tl", "4e", 0, 0, 0.1686], ["Zn", "4e", 0, 0, 0.4144], ["Cl", "4e", 0, 0, 0.3117], ["F", "2b", 0, 0, 0.5], ["F", "8g", 0, 0.5, 0.0838]], "relaxed_in": "r²SCAN+rVV10", "starting_structure": "a calculated one from the Alexandria database"}, "ground_state": {"method": "r²SCAN+rVV10", "program": "dft", "energy_above_hull_meV_per_atom": 37, "band_gap_eV": 3.08, "band_gap_with_spin_orbit_eV": 2.94, "magnetic_order": "none"}, "notes_on_the_results": {"notes": ["The remaining notes are on the crystal's structure and ground state.", "The crystal's strongest bonds, judged by their lengths, formed layers before its relaxation, and now form a three-dimensional network."]}, "run_times": {"this_property": ["HSE06 single point with band energies, 2 runs (12 atoms, 25 k-points): 8 s (bands at 1 k-point) and 9 s (bands at 3 k-points) on 16 vCPUs.", "HSE06+SOC single point with band energies (12 atoms, 25 k-points, bands at 1 k-point): 32 s on 16 vCPUs (AMD EPYC).", "Together these used 13 vCPU-minutes."]}}